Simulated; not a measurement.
{"formula": "C2H4N6O4", "space_group": "P-1", "property": "band gap", "method": {"name": "HSE06, without phonons or spin–orbit coupling, but for the values that name the coupling", "program": "dft", "known_error": ""}, "notes": ["Coordinates of k are in the reciprocal axes of the conventional cell."], "structure": {"cell": {"a": 9.012, "b": 9.263, "c": 9.543, "alpha": 61.87, "beta": 77.89, "gamma": 65.03}, "sites": [["C", "2i", 0.0228, 0.2428, 0.4304], ["C", "2i", 0.0628, 0.6609, 0.4822], ["C", "2i", 0.4494, 0.8358, -0.002], ["C", "2i", 0.4634, 0.3442, 0.9182], ["H", "2i", 0.0296, 0.7787, 1.0068], ["H", "2i", 0.0355, 0.2676, 0.1141], ["H", "2i", 0.1065, 0.3165, 0.9251], ["H", "2i", 0.1639, 0.104, 0.0599], ["H", "2i", 0.3655, 0.324, 0.5256], ["H", "2i", 0.4341, 0.7692, 0.4376], ["H", "2i", 0.4964, 0.1879, 0.4438], ["H", "2i", 0.4964, 0.3922, 0.3812], ["O", "2i", 0.0039, 0.1354, 0.7733], ["O", "2i", 0.1402, 0.5911, 0.2726], ["O", "2i", 0.1642, 0.9913, 0.3976], ["O", "2i", 0.2294, 0.4291, 0.0554], ["O", "2i", 0.2518, 0.0277, 0.5696], ["O", "2i", 0.3321, 0.6253, 0.8929], ["O", "2i", 0.3559, 0.1087, 0.7947], ["O", "2i", 0.4619, 0.1059, 0.2576], ["N", "2i", 0.0307, 0.6584, 0.718], ["N", "2i", 0.0655, 0.7088, 0.3164], ["N", "2i", 0.0688, 0.2266, 0.0242], ["N", "2i", 0.1434, 0.5062, 0.7226], ["N", "2i", 0.1544, 0.0752, 0.4699], ["N", "2i", 0.1665, 0.5058, 0.5808], ["N", "2i", 0.3334, 0.4743, 0.9606], ["N", "2i", 0.3474, 0.8916, 0.1017], ["N", "2i", 0.373, 0.7541, 0.2421], ["N", "2i", 0.4473, 0.9537, 0.834], ["N", "2i", 0.4807, 0.2825, 0.4779], ["N", "2i", 0.4859, 0.6092, 0.2321]], "relaxed_in": "r²SCAN+rVV10", "starting_structure": "a measured one from the Crystallography Open Database"}, "values": {"band_gap_eV": 3.86, "gap_type": "indirect, but nearly direct", "valence_top_at": "zone-boundary point k = (0.5, 0.5, 0.5)", "conduction_bottom_at": "zone-boundary point k = (0.5, 0, 0)", "least_direct_gap_eV": 3.88, "least_direct_gap_at": "Γ", "band_gap_with_spin_orbit_eV": 3.86}, "ground_state": {"method": "r²SCAN+rVV10", "program": "dft", "energy_above_hull_meV_per_atom": 581, "band_gap_eV": 2.85, "magnetic_order": "none"}, "notes_on_the_results": {"notes": ["Spin–orbit coupling doesn't change the gap in r²SCAN on this structure, and so is taken not to change HSE06's."]}, "run_times": {"this_property": ["HSE06 single point with band energies (64 atoms, 12 k-points, bands at 6 k-points): 34 s on 32 vCPUs (Intel Xeon).", "r²SCAN single point, 2 runs (64 atoms): 21 s (3×3×3 k-mesh) and 31 s (4×4×4 k-mesh) on 16 vCPUs (Intel Xeon).", "r²SCAN single point with band energies, 2 runs (64 atoms, 3×3×3 k-mesh): 36 s (bands at 37 k-points) and 62 s (bands at 106 k-points) on 16 vCPUs (Intel Xeon).", "r²SCAN+SOC single point with band energies (64 atoms, 3×3×3 k-mesh, with a search for the band edges over many further k-points): 55 s on 16 vCPUs (Intel Xeon).", "Together these used 73 vCPU-minutes.", "Of these, the runs added for a study of the band edges with spin–orbit coupling (methods run: r²SCAN, r²SCAN+SOC) used 55 vCPU-minutes.", "A calculation may also rest on runs that weren't added for it."]}}